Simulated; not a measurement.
{"formula": "RbK3H4", "space_group": "Pm-3m", "property": "spin–orbit splittings at the band edges", "method": {"name": "r²SCAN with spin–orbit coupling", "program": "dft", "known_error": "In our tests on 11 semiconductors with no atom heavier than tellurium, r²SCAN's split-off energies were typically 5% under the measured ones (in Carrier and Wei, arXiv:cond-mat/0403409), while its gaps are usually too narrow, and its spin splittings have had only one test against measurement (Sakano et al., arXiv:1205.3005)."}, "notes": ["The bands, and so the gap, were made self-consistent with spin–orbit coupling, with no atom moved.", "The crystal has an inversion, which with time reversal keeps every level twofold, so no band's spins are split.", "The remaining notes are on the crystal's structure and ground state.", "The gap in r²SCAN is typically 20 to 30% too narrow, by our tests."], "structure": {"cell": {"a": 5.758}, "sites": [["Rb", "1a", 0, 0, 0], ["K", "3c", 0, 0.5, 0.5], ["H", "1b", 0.5, 0.5, 0.5], ["H", "3d", 0.5, 0, 0]], "relaxed_in": "r²SCAN", "starting_structure": "a calculated one from the Alexandria database"}, "values": {"r²SCAN_gap_without_the_coupling_eV": 3.54, "r²SCAN_gap_with_the_coupling_eV": 3.53, "valence_top_at": "R", "conduction_bottom_at": "R", "valence_spin_splitting_meV": 0, "valence_spin_splitting_coefficient_α_eV_Å": 0, "conduction_split_off_energy_eV": 0.002, "conduction_spin_splitting_meV": 0, "conduction_spin_splitting_coefficient_α_eV_Å": 0}, "ground_state": {"method": "r²SCAN", "program": "dft", "energy_above_hull_meV_per_atom": 7, "magnetic_order": "none"}, "notes_on_the_results": {"notes": ["Without the coupling, the valence edge at R is a threefold level. With it, the second pair of levels there lies under 1 meV lower than the first, and the third 39 meV lower. The closest fit to one threefold level has a split-off energy of 39 meV. That doesn't count as a value, since without the coupling another level lies only 241 meV beyond it, and may be among those pairs.", "Without the coupling, the conduction edge at R is a threefold level. The coupling splits it by under 3.0 meV."]}, "run_times": {"this_property": ["r²SCAN+SOC single point with band energies (8 atoms, 54 k-points, with a search for the band edges over many further k-points): 8 s on 16 vCPUs (Intel Xeon)."]}}